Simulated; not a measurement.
{"formula": "Cd2SnSiP4", "space_group": "I-4", "property": "point defect", "of": {"defect": "Sn vacancy"}, "method": {"name": "HSE06 supercell at one k-point, with the atoms held where r²SCAN left them after a search in PBEsol, and corrected for its size", "program": "VASP 6.6.1, with our DFT code for the band gap and the permittivities, and pydefect 0.10.1 for the correction", "known_error": "This sort of defect wasn't checked systematically, but donors' levels deeper than 0.1 eV were 0.3 eV from measured ones on average, and anion vacancies' 0.5 eV."}, "notes": ["Charges from +4 to −4 were calculated, in a supercell of 48 atoms whose images lie 10.7 Å apart. There, at one mean-value k-point, away from Γ, VASP relaxed 58 defect structures with PBEsol, and then, with r²SCAN, the best at each charge that the defect held. A relaxation stops, often at its first step in the second functional, once it is predicted to gain under 4 meV more in the first or 8 meV in the second, and that gain is counted. One that runs out of steps may have up to 50 meV left. The size correction (after Kumagai and Oba) uses a static permittivity of 12.7 to 13.0 by axis.", "The remaining notes are on the crystal's structure and ground state.", "The gap in r²SCAN is typically 20 to 30% too narrow, by our tests."], "caution": "Some of these results are doubtful; see the notes after them.", "structure": {"cell": {"a": 5.81, "c": 11.054}, "sites": [["Cd", "2a", 0, 0, 0], ["Cd", "2c", 0, 0.5, 0.25], ["Sn", "2b", 0, 0, 0.5], ["Si", "2d", 0, 0.5, 0.75], ["P", "8g", 0.2231, 0.2709, 0.6338]], "relaxed_in": "r²SCAN", "starting_structure": "a calculated one, made by putting other elements into a structure from the Materials Project or the Crystallography Open Database and relaxing it with the learned potential PET-OMat"}, "values": {"host_band_gap_eV": 1.95, "stable_charges": [2, 1, 0, -4], "further_charges_may_be_stable": true, "transition_levels": [{"charges": "+2/+1", "above_valence_band_eV": null, "below_conduction_band_eV": null}, {"charges": "+1/0", "above_valence_band_eV": null, "below_conduction_band_eV": null}, {"charges": "0/-4", "above_valence_band_eV": 1.74, "below_conduction_band_eV": 0.21}]}, "ground_state": {"method": "r²SCAN", "program": "our DFT code", "energy_above_hull_meV_per_atom": 4, "magnetic_order": "none"}, "notes_on_the_results": {"notes": ["VASP then ran HSE06 on eight of the defect's structures and on the perfect cell, with the atoms held. Those are the states that were stable in r²SCAN or might become so, and the hybrid hasn't tested any other charge. The valence-band top is the perfect cell's highest level, moved by r²SCAN's step from its k-point to the true top, and the gap of 2.0 eV is HSE06's by our DFT code. These values leave out spin–orbit coupling, which hardly changes the ground state's gap.", "A hybrid can put a charge's structures and spins in another order than r²SCAN does, and tends to favour bonds between anions. So any other one that r²SCAN had relaxed was to be repeated too, if by r²SCAN's differences of energy it would come within 0.2 eV of being stable in HSE06, within 0.5 eV at a charge that HSE06 hadn't yet run, or within 0.8 eV where it has more such bonds than r²SCAN's choice. That added four runs, at a charge of 0, −1 and −2. For the charge of −2, a state with one more such bond and no unpaired electron lies 0.08 eV below the first one that HSE06 ran, and takes its place. r²SCAN had put it 0.15 eV above its own choice.", "As the Fermi level rises through the gap, the defect's charge goes from +2 to +1, then 0, then −4. (0/−4) lies 1.74 eV above the valence-band top and 0.21 eV below the conduction-band bottom.", "At a charge of −4, its 4 nearest P (at first 2.52 Å away) move about 0.3 Å inwards. At a charge of 0, one P atom nearby moves 2.6 Å, into the empty site, and then has 3 P at 2.23 to 2.29 Å. At a charge of +1, with one unpaired electron and 47% of the atoms' spin on one Si, one P atom nearby moves 2.5 Å, into the empty site, and then has 3 P at 2.24 to 2.27 Å. At a charge of +2, one P atom nearby moves 2.5 Å, into the empty site, and then has 3 P at 2.24 to 2.27 Å.", "At a charge of −2 or above, the vacancy's holes can bond the anions around it in many ways. So further starting structures brought those anions together, or moved one towards the empty site. The most promising new structures, if any, were also relaxed in r²SCAN, and count where it finds them clearly lower. A still lower one isn't ruled out. That near the conduction-band bottom, and at so high a charge, (0/−4) may not lie in the gap at all, given the error of the correction for the cell's size.", "At a charge of 0, +1 and +2 it has in effect become P on Sn's site beside a vacancy of P. No barrier to that change was calculated, so a plain vacancy may persist, with other levels. Only the nearest neighbours are listed, so longer bonds may be left out.", "The charge +1 is stable by only 0.03 eV, which is within this method's error, so it may not be stable at all.", "Separate calculations, on this crystal or similar ones, suggest that, at a charge of +4, +1, 0, −1, −2, −3 or −4, the vacancy may have a lower structure than this search found. So the values that this is estimated to change most aren't given, and others may be off by some tenths of an eV. The other values and notes are for the structures that were found, which may persist behind a barrier that wasn't calculated."]}, "run_times": {"this_property": ["Our DFT code, r²SCAN single point (8 atoms, 4×4×4 k-mesh): 9 s on 4 vCPUs (AMD EPYC).", "Our DFT code, HSE06 single point with band energies (8 atoms, 4×4×4 k-mesh, bands at 2 k-points): 47 s on 16 vCPUs (AMD EPYC).", "Our DFT code, r²SCAN single point with band energies (8 atoms, 5×5×5 k-mesh, bands at 4 k-points): 9 s on 4 vCPUs (AMD EPYC).", "Our DFT code, r²SCAN DFPT Γ-point phonons, permittivity and Born charges with their ground state (8 atoms, 75 k-points, 7×7×7 k-mesh for the density and further k-points of its own for the field's response): 45 s on 16 vCPUs (AMD EPYC).", "pydefect, finite-size charge corrections, 69 runs: 2 to 3 s each on 4 vCPUs, summing to 2.9 min.", "Its runs, timed or not, include those on the perfect crystal, and the semilocal search for the defect's structures."]}}